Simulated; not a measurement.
{"series": "recombinative desorption, as the face changes (reaction: CH₃* + H* → CH₄(g); crystal: Si; cover of the other sites: H)", "what_changes": "the face", "about": "These values are gathered from the members' own records, and the series may have further members that aren't given here. A pair of members is compared in the methods that have both. The methods disagree on it if two put it in opposite orders, each by more than any stated margin, and it's otherwise too close to tell if one is within that margin. Signs are counted likewise. A percentage is null where the mean size is within the margin. Agreement between methods doesn't show that they're right.", "quantities": [{"quantity": "the barrier from the lowest earlier minimum on the surface to the saddle, in eV", "methods_and_checks": ["Plane-wave PAW DFT on slabs in the DFT code, with no zero-point terms. A learned potential proposed the structures, r²SCAN+rVV10 converged them, and any other method is a single point on those. This sort of step missed our check against measurements. Against 6 measured barriers to the desorption of H₂ from Si, Ge and diamond, and of HCl and HBr from Ge, with zero-point terms added and the lowest of our mechanisms for each, r²SCAN+rVV10 was off by 0.33 eV on average (15% of their mean size), and too high in 4. On the same structures the error was 0.34 eV (15%) in HSE06-D3(BJ), 0.43 eV (19%) in rev-vdW-DF2, 0.49 eV (21%) in RPBE. Of 8 differences over 0.3 eV between those cases, r²SCAN+rVV10 had the right sign in 8, and was off by 0.63 eV (39%) on average. Most of the references rest on desorption peaks with an assumed prefactor, and are uncertain by about 15%. The largest misses, on diamond, are each for one mechanism. RPBE has no dispersion term, so can put a state that dispersion binds, as it does a large adsorbed molecule, far too high. The methods' agreement is therefore also counted without it. A value “on a cluster” is a hybrid's on the slab, corrected to the named method on a cluster that is cut from it, and so isn't independent of that hybrid's."], "members": [{"member": "(001)-2×1 with rebonded SB steps, at two neighbouring rebonded atoms at a step's foot (Si–CH₃ and Si–H)", "note": "Its own record lists a doubt.", "r²SCAN+rVV10": 3.08, "CCSD(T) on a cluster": 3.37, "HSE06-D3(BJ)": 3.07, "rev-vdW-DF2": 2.86, "RPBE": 2.9, "ωB97M-V on a cluster": 3.37}, {"member": "(001)-2×1 with unrebonded SB steps, at two neighbouring atoms of a step's edge (Si–CH₃ and Si–H)", "note": "Its own record lists a doubt.", "r²SCAN+rVV10": 2.99, "CCSD(T) on a cluster": 3.28, "HSE06-D3(BJ)": 2.99, "rev-vdW-DF2": 2.81, "RPBE": 2.87, "ωB97M-V on a cluster": 3.25}, {"member": "(001)-2×1, at the two atoms of one dimer (Si–CH₃ and Si–H)", "r²SCAN+rVV10": 2.91, "CCSD(T) on a cluster": 3.15, "HSE06-D3(BJ)": 2.9, "rev-vdW-DF2": 2.76, "RPBE": 2.78, "ωB97M-V on a cluster": 3.16}, {"member": "(110), at two bonded surface atoms (Si–CH₃ and Si–H)", "r²SCAN+rVV10": 2.98, "CCSD(T) on a cluster": 3.26, "HSE06-D3(BJ)": 3.0, "rev-vdW-DF2": 2.84, "RPBE": 2.87, "ωB97M-V on a cluster": 3.26}], "agreement": {"margin": 0.03, "all methods but CCSD(T) on a cluster and RPBE and ωB97M-V on a cluster": {"on_each_member's_sign": {"agree": 4, "disagree": 0}, "on_each_pair's_order": {"agree": 4, "disagree": 0, "too_close_to_tell": 2}}, "all methods": {"on_each_member's_sign": {"agree": 4, "disagree": 0}, "on_each_pair's_order": {"agree": 3, "disagree": 0, "too_close_to_tell": 3}}, "HSE06-D3(BJ) against r²SCAN+rVV10": {"on_each_member's_sign": {"agree": 4, "disagree": 0}, "on_each_pair's_order": {"agree": 5, "disagree": 0, "too_close_to_tell": 1}, "mean_difference": 0.0, "mean_absolute_difference_as_percent_of_the_mean_size": 0.3, "mean_absolute_difference_in_changes_between_members_as_percent_of_their_mean_size": 19.2}, "rev-vdW-DF2 against r²SCAN+rVV10": {"on_each_member's_sign": {"agree": 4, "disagree": 0}, "on_each_pair's_order": {"agree": 4, "disagree": 0, "too_close_to_tell": 2}, "mean_difference": -0.173, "mean_absolute_difference_as_percent_of_the_mean_size": 5.8, "mean_absolute_difference_in_changes_between_members_as_percent_of_their_mean_size": 51.9}, "CCSD(T) on a cluster against r²SCAN+rVV10": {"on_each_member's_sign": {"agree": 4, "disagree": 0}, "on_each_pair's_order": {"agree": 5, "disagree": 0, "too_close_to_tell": 1}, "mean_difference": 0.275, "mean_absolute_difference_as_percent_of_the_mean_size": 9.2, "mean_absolute_difference_in_changes_between_members_as_percent_of_their_mean_size": 30.8}, "RPBE against r²SCAN+rVV10": {"on_each_member's_sign": {"agree": 4, "disagree": 0}, "on_each_pair's_order": {"agree": 3, "disagree": 0, "too_close_to_tell": 3}, "mean_difference": -0.135, "mean_absolute_difference_as_percent_of_the_mean_size": 4.5, "mean_absolute_difference_in_changes_between_members_as_percent_of_their_mean_size": 42.3}, "ωB97M-V on a cluster against r²SCAN+rVV10": {"on_each_member's_sign": {"agree": 4, "disagree": 0}, "on_each_pair's_order": {"agree": 5, "disagree": 0, "too_close_to_tell": 1}, "mean_difference": 0.27, "mean_absolute_difference_as_percent_of_the_mean_size": 9.0, "mean_absolute_difference_in_changes_between_members_as_percent_of_their_mean_size": 26.9}}}, {"quantity": "the largest rise on the whole way from the reactants to the products, any desorption included, in eV", "methods_and_checks": ["Plane-wave PAW DFT on slabs in the DFT code, with no zero-point terms. A learned potential proposed the structures, r²SCAN+rVV10 converged them, and any other method is a single point on those. This sort of step missed our check against measurements. Against 6 measured barriers to the desorption of H₂ from Si, Ge and diamond, and of HCl and HBr from Ge, with zero-point terms added and the lowest of our mechanisms for each, r²SCAN+rVV10 was off by 0.33 eV on average (15% of their mean size), and too high in 4. On the same structures the error was 0.34 eV (15%) in HSE06-D3(BJ), 0.43 eV (19%) in rev-vdW-DF2, 0.49 eV (21%) in RPBE. Of 8 differences over 0.3 eV between those cases, r²SCAN+rVV10 had the right sign in 8, and was off by 0.63 eV (39%) on average. Most of the references rest on desorption peaks with an assumed prefactor, and are uncertain by about 15%. The largest misses, on diamond, are each for one mechanism. RPBE has no dispersion term, so can put a state that dispersion binds, as it does a large adsorbed molecule, far too high. The methods' agreement is therefore also counted without it. A value “on a cluster” is a hybrid's on the slab, corrected to the named method on a cluster that is cut from it, and so isn't independent of that hybrid's."], "members": [{"member": "(001)-2×1 with rebonded SB steps, at two neighbouring rebonded atoms at a step's foot (Si–CH₃ and Si–H)", "note": "Its own record lists a doubt.", "r²SCAN+rVV10": 3.08, "CCSD(T) on a cluster": 3.37, "HSE06-D3(BJ)": 3.07, "rev-vdW-DF2": 2.86, "RPBE": 2.9, "ωB97M-V on a cluster": 3.37}, {"member": "(001)-2×1 with unrebonded SB steps, at two neighbouring atoms of a step's edge (Si–CH₃ and Si–H)", "note": "Its own record lists a doubt.", "r²SCAN+rVV10": 2.99, "CCSD(T) on a cluster": 3.28, "HSE06-D3(BJ)": 2.99, "rev-vdW-DF2": 2.81, "RPBE": 2.87, "ωB97M-V on a cluster": 3.25}, {"member": "(001)-2×1, at the two atoms of one dimer (Si–CH₃ and Si–H)", "r²SCAN+rVV10": 2.91, "CCSD(T) on a cluster": 3.15, "HSE06-D3(BJ)": 2.9, "rev-vdW-DF2": 2.76, "RPBE": 2.78, "ωB97M-V on a cluster": 3.16}, {"member": "(110), at two bonded surface atoms (Si–CH₃ and Si–H)", "r²SCAN+rVV10": 2.98, "CCSD(T) on a cluster": 3.26, "HSE06-D3(BJ)": 3.0, "rev-vdW-DF2": 2.84, "RPBE": 2.87, "ωB97M-V on a cluster": 3.26}], "agreement": {"margin": 0.03, "all methods but CCSD(T) on a cluster and RPBE and ωB97M-V on a cluster": {"on_each_member's_sign": {"agree": 4, "disagree": 0}, "on_each_pair's_order": {"agree": 4, "disagree": 0, "too_close_to_tell": 2}}, "all methods": {"on_each_member's_sign": {"agree": 4, "disagree": 0}, "on_each_pair's_order": {"agree": 3, "disagree": 0, "too_close_to_tell": 3}}, "HSE06-D3(BJ) against r²SCAN+rVV10": {"on_each_member's_sign": {"agree": 4, "disagree": 0}, "on_each_pair's_order": {"agree": 5, "disagree": 0, "too_close_to_tell": 1}, "mean_difference": 0.0, "mean_absolute_difference_as_percent_of_the_mean_size": 0.3, "mean_absolute_difference_in_changes_between_members_as_percent_of_their_mean_size": 19.2}, "rev-vdW-DF2 against r²SCAN+rVV10": {"on_each_member's_sign": {"agree": 4, "disagree": 0}, "on_each_pair's_order": {"agree": 4, "disagree": 0, "too_close_to_tell": 2}, "mean_difference": -0.173, "mean_absolute_difference_as_percent_of_the_mean_size": 5.8, "mean_absolute_difference_in_changes_between_members_as_percent_of_their_mean_size": 51.9}, "CCSD(T) on a cluster against r²SCAN+rVV10": {"on_each_member's_sign": {"agree": 4, "disagree": 0}, "on_each_pair's_order": {"agree": 5, "disagree": 0, "too_close_to_tell": 1}, "mean_difference": 0.275, "mean_absolute_difference_as_percent_of_the_mean_size": 9.2, "mean_absolute_difference_in_changes_between_members_as_percent_of_their_mean_size": 30.8}, "RPBE against r²SCAN+rVV10": {"on_each_member's_sign": {"agree": 4, "disagree": 0}, "on_each_pair's_order": {"agree": 3, "disagree": 0, "too_close_to_tell": 3}, "mean_difference": -0.135, "mean_absolute_difference_as_percent_of_the_mean_size": 4.5, "mean_absolute_difference_in_changes_between_members_as_percent_of_their_mean_size": 42.3}, "ωB97M-V on a cluster against r²SCAN+rVV10": {"on_each_member's_sign": {"agree": 4, "disagree": 0}, "on_each_pair's_order": {"agree": 5, "disagree": 0, "too_close_to_tell": 1}, "mean_difference": 0.27, "mean_absolute_difference_as_percent_of_the_mean_size": 9.0, "mean_absolute_difference_in_changes_between_members_as_percent_of_their_mean_size": 26.9}}}, {"quantity": "the reaction energy, in eV", "methods_and_checks": ["Plane-wave PAW DFT on slabs in the DFT code, with no zero-point terms. A learned potential proposed the structures, r²SCAN+rVV10 converged them, and any other method is a single point on those. This sort of step missed our check against measurements. Against 6 measured barriers to the desorption of H₂ from Si, Ge and diamond, and of HCl and HBr from Ge, with zero-point terms added and the lowest of our mechanisms for each, r²SCAN+rVV10 was off by 0.33 eV on average (15% of their mean size), and too high in 4. On the same structures the error was 0.34 eV (15%) in HSE06-D3(BJ), 0.43 eV (19%) in rev-vdW-DF2, 0.49 eV (21%) in RPBE. Of 8 differences over 0.3 eV between those cases, r²SCAN+rVV10 had the right sign in 8, and was off by 0.63 eV (39%) on average. Most of the references rest on desorption peaks with an assumed prefactor, and are uncertain by about 15%. The largest misses, on diamond, are each for one mechanism. RPBE has no dispersion term, so can put a state that dispersion binds, as it does a large adsorbed molecule, far too high. The methods' agreement is therefore also counted without it. A value “on a cluster” is a hybrid's on the slab, corrected to the named method on a cluster that is cut from it, and so isn't independent of that hybrid's."], "members": [{"member": "(001)-2×1 with rebonded SB steps, at two neighbouring rebonded atoms at a step's foot (Si–CH₃ and Si–H)", "note": "Its own record lists a doubt.", "r²SCAN+rVV10": 2.1, "HSE06-D3(BJ)": 2.12, "rev-vdW-DF2": 2.07, "RPBE": 1.72}, {"member": "(001)-2×1 with unrebonded SB steps, at two neighbouring atoms of a step's edge (Si–CH₃ and Si–H)", "note": "Its own record lists a doubt.", "r²SCAN+rVV10": 1.95, "HSE06-D3(BJ)": 1.99, "rev-vdW-DF2": 1.95, "RPBE": 1.43}, {"member": "(001)-2×1, at the two atoms of one dimer (Si–CH₃ and Si–H)", "r²SCAN+rVV10": 2.0, "CCSD(T) on a cluster": 1.96, "HSE06-D3(BJ)": 1.98, "rev-vdW-DF2": 1.78, "RPBE": 1.46, "ωB97M-V on a cluster": 2.08}, {"member": "(110), at two bonded surface atoms (Si–CH₃ and Si–H)", "r²SCAN+rVV10": 1.96, "CCSD(T) on a cluster": 1.95, "HSE06-D3(BJ)": 1.93, "rev-vdW-DF2": 1.73, "RPBE": 1.31, "ωB97M-V on a cluster": 2.0}], "agreement": {"margin": 0.03, "all methods but RPBE and CCSD(T) on a cluster and ωB97M-V on a cluster": {"on_each_member's_sign": {"agree": 4, "disagree": 0}, "on_each_pair's_order": {"agree": 4, "disagree": 1, "too_close_to_tell": 1}}, "all methods": {"on_each_member's_sign": {"agree": 4, "disagree": 0}, "on_each_pair's_order": {"agree": 3, "disagree": 1, "too_close_to_tell": 2}}, "HSE06-D3(BJ) against r²SCAN+rVV10": {"on_each_member's_sign": {"agree": 4, "disagree": 0}, "on_each_pair's_order": {"agree": 4, "disagree": 0, "too_close_to_tell": 2}, "mean_difference": 0.0025, "mean_absolute_difference_as_percent_of_the_mean_size": 1.4, "mean_absolute_difference_in_changes_between_members_as_percent_of_their_mean_size": 51.0}, "rev-vdW-DF2 against r²SCAN+rVV10": {"on_each_member's_sign": {"agree": 4, "disagree": 0}, "on_each_pair's_order": {"agree": 4, "disagree": 1, "too_close_to_tell": 1}, "mean_difference": -0.12, "mean_absolute_difference_as_percent_of_the_mean_size": 6.0, "mean_absolute_difference_in_changes_between_members_as_percent_of_their_mean_size": 179.6}, "RPBE against r²SCAN+rVV10": {"on_each_member's_sign": {"agree": 4, "disagree": 0}, "on_each_pair's_order": {"agree": 4, "disagree": 0, "too_close_to_tell": 2}, "mean_difference": -0.522, "mean_absolute_difference_as_percent_of_the_mean_size": 26.1, "mean_absolute_difference_in_changes_between_members_as_percent_of_their_mean_size": 169.4}, "CCSD(T) on a cluster against r²SCAN+rVV10": {"on_each_member's_sign": {"agree": 2, "disagree": 0}, "on_each_pair's_order": {"agree": 0, "disagree": 0, "too_close_to_tell": 1}, "mean_difference": -0.025, "mean_absolute_difference_as_percent_of_the_mean_size": 1.3, "mean_absolute_difference_in_changes_between_members_as_percent_of_their_mean_size": 75.0}, "ωB97M-V on a cluster against r²SCAN+rVV10": {"on_each_member's_sign": {"agree": 2, "disagree": 0}, "on_each_pair's_order": {"agree": 1, "disagree": 0}, "mean_difference": 0.06, "mean_absolute_difference_as_percent_of_the_mean_size": 3.0, "mean_absolute_difference_in_changes_between_members_as_percent_of_their_mean_size": 100.0}}}]}